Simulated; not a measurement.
{"formula": "Ag3VSeS3", "space_group": "R3m", "property": "spin–orbit splittings at the band edges", "method": {"name": "r²SCAN with spin–orbit coupling", "program": "dft", "known_error": "In our tests on 11 semiconductors with no atom heavier than tellurium, r²SCAN's split-off energies were typically 5% under the measured ones (in Carrier and Wei, arXiv:cond-mat/0403409), while its gaps are usually too narrow, and its spin splittings have had only one test against measurement (Sakano et al., arXiv:1205.3005)."}, "notes": ["The bands, and so the gap, were made self-consistent with spin–orbit coupling, with no atom moved.", "Coordinates of k are in the reciprocal axes of the conventional cell.", "The remaining notes are on the crystal's structure and ground state.", "r²SCAN+rVV10 puts Cu's and Ag's filled d levels too high, so such a compound's gap is typically 0.6 to 1.1 eV too narrow, and can close."], "structure": {"cell": {"a": 8.577, "c": 9.94}, "sites": [["Ag", "9b", 0.1675, 0.8325, 0], ["V", "3a", 0, 0, 0.1646], ["Se", "3a", 0, 0, 0.4075], ["S", "9b", 0.1921, 0.8079, 0.7553]], "relaxed_in": "r²SCAN+rVV10", "starting_structure": "a calculated one from the Open Quantum Materials Database"}, "values": {"r²SCAN_gap_without_the_coupling_eV": 0.85, "r²SCAN_gap_with_the_coupling_eV": 0.84, "valence_top_at": "near k = (0.01, 0.98, 0.5)", "conduction_bottom_at": "Γ", "valence_spin_splitting_meV": 4, "conduction_spin_splitting_meV": 0, "conduction_spin_splitting_coefficient_α_eV_Å": "under 0.05"}, "ground_state": {"method": "r²SCAN+rVV10", "program": "dft", "energy_above_hull_meV_per_atom": 81, "magnetic_order": "none"}, "notes_on_the_results": {"notes": ["Without the coupling, the valence edge at the zone-boundary point k = (0, 1, 0.5) has three levels within 46 meV. With it, the second pair of levels there lies under 1 meV lower than the first, and the third 72 meV lower. The closest fit to one threefold level has a split-off energy of 55 meV. That doesn't count as a value, since the fit misses one of the levels by 12 meV.", "Without the coupling, the conduction edge isn't a threefold level that lies clear of the other bands, so it gets no split-off energy.", "Spins at the valence edge: the next level's spin isn't opposed to the edge's. The edge and the nearest level with an opposed spin lie 3.6 meV apart. The edge lies 0.015 Å⁻¹ from the zone-boundary point k = (0, 1, 0.5), where time reversal makes them meet, and 1.5 meV higher than the band there. At that point the level is fourfold, or nearly, so no one linear coefficient describes it. In the directions that were tried, a step of 0.004 Å⁻¹ parts the two levels nearest the gap as an α of up to 0.06 eV Å would, which doesn't count.", "Spins at the conduction edge: the band's two branches lie within 1 meV of each other. Near Γ they have no splitting that is linear in k, or one with a coefficient under 0.05 eV Å."]}, "run_times": {"this_property": ["r²SCAN single point, 2 runs (8 atoms): 11 s (54 k-points) and 19 s (196 k-points) on 4 vCPUs (AMD EPYC).", "r²SCAN single point with band energies, 3 runs (8 atoms, 112 k-points): from 14 s (bands at 12 k-points) to 27 s (bands at 103 k-points) on 4 vCPUs (AMD EPYC), summing to 63 s.", "r²SCAN+SOC single point with band energies (8 atoms, 108 k-points, with a search for the band edges over many further k-points): 25 s on 16 vCPUs (AMD EPYC).", "Together these used 13 vCPU-minutes."]}}